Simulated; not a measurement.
{"formula": "La2ScPt3Sn4", "space_group": "P-4m2", "property": "optical response and colour of a metal", "method": {"name": "r²SCAN", "program": "dft", "known_error": "In our tests on 21 metals, its reflectance near 633 nm missed the measured one by 4 percentage points in the median, but by 19 to 28 in copper, TiN and AuAl₂, and in an earlier test by 38 in VN."}, "notes": ["The spectrum is that of independent particles, without local fields or spin–orbit coupling. The free electrons' damping isn't calculated, but taken as 0.1 eV. The transitions between bands are smeared by 0.1 eV, and their lifetimes, which would smooth peaks and dips, are left out.", "A reflectance is a flat surface's at normal incidence, and the colour is that of its mirror reflection in daylight. They and ε are means over polarisations. The film is free-standing and has that mean ε, and the sunlight is AM1.5G. The sphere is far smaller than the wavelength, and a value for a range is a mean over photon energy.", "r²SCAN misplaces the f levels of La, so the transitions from or to them are unreliable.", "The lowest plasmon is taken as the first energy at which ε₁ rises through zero with an ε₂ under 2, or under 5 if that zero is sharp. The strongest peak of energy loss can lie far higher. Over 8 eV ε₁ often grazes zero, so the plasmon can be many eV wide, and another zero could have counted. Its energy hasn't been tested against measurement."], "structure": {"cell": {"a": 4.47, "c": 11.787}, "sites": [["La", "2g", 0, 0.5, 0.2593], ["Sc", "1a", 0, 0, 0], ["Pt", "1b", 0.5, 0.5, 0], ["Pt", "2g", 0, 0.5, 0.6274], ["Sn", "1c", 0.5, 0.5, 0.5], ["Sn", "1d", 0, 0, 0.5], ["Sn", "2g", 0, 0.5, 0.8524]], "relaxed_in": "r²SCAN", "starting_structure": "a calculated one from the Alexandria database"}, "values": {"unscreened_plasma_energy_of_free_electrons_eV": 3.38, "least_unscreened_plasma_energy_over_polarisations_eV": 1.63, "polarisation_of_plasmon_and_onset": "across c", "lowest_plasmon_eV": 13.14, "interband_onset_eV": null, "reflectance_percent": {"450 nm": 47, "550 nm": 46, "633 nm": 47, "650 nm": 48}, "permittivity_at_633_nm": {"ε1": 2.5, "ε2": 16}, "interband_ε2": {"0.5 eV": 47, "0.75 eV": 26, "1 eV": 21, "1.25 eV": 20, "1.5 eV": 21, "2 eV": 15, "3 eV": 11, "5 eV": 8.5}, "colour_CIELAB": {"L*": 74, "a*": 0, "b*": 0, "C*": 0}, "sunlight_absorbed_by_an_opaque_piece_percent": 48, "daylight_through_a_10_nm_film_percent": 29, "width_of_hyperbolic_range_eV": 0.0, "absorption_of_a_small_sphere_in_water_um2_per_um3": {"400 to 700 nm": 17, "700 to 1350 nm": 6.8}, "mean_interband_ε2_from_800_to_2500_nm": 24}, "ground_state": {"method": "r²SCAN", "program": "dft", "energy_above_hull_meV_per_atom": 94, "magnetic_order": "none"}, "notes_on_the_results": {"notes": ["The free electrons' plasma energy is 3.38 eV (4.0 across c and 1.6 along c). The plasmon is given for light polarised across c, where the crystal conducts best. That polarisation's ε₁ first rises through zero at 1.26 eV, but with an ε₂ of 18 that is too damped to count as a plasmon. The lowest zero that is sharp, or has little loss, is the plasmon at 13.14 eV.", "For light polarised across c, the ε₂ of the transitions between bands is already over 1 at 0.3 eV, the lowest energy that is looked at, so no onset is given. A clear window, in which it stays under 1 just above the plasmon, is looked for only where the plasmon lies under 5 eV.", "The absorption of a small sphere of it in water has no strong, clear peak between 0.5 and 5 eV, but rises to 57 μm² per μm³ by 5 eV. The sphere's plasmon needs ε₁ near −3.5 and a small ε₂.", "From 3.94 eV to 4.99 eV, ε₁ is negative for one polarisation and positive for another, and that is the widest of several such stretches. But to count as hyperbolic it has to be larger in size than ε₂ in both, and no such range is 0.05 eV wide. Within that stretch it comes nearest at 4.20 eV, where ε is 1.1 + 8.6i across c and −2.0 + 12i along c."]}, "run_times": {"this_property": ["r²SCAN single point with independent-particle optics (10 atoms, 256 k-points, 128-point k-mesh for the optics, 183 bands, k·p interpolation between the k-points): 2.8 min on 4 vCPUs (Intel Xeon)."]}}